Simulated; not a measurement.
{"formula": "CeRhIn", "space_group": "P-62m", "property": "relaxed structure and formation energy", "method": {"name": "r²SCAN", "program": "dft", "known_error": "On alloys and other crystals with few anions or none in our tests, it missed measured formation enthalpies by 0.05 eV per atom and volumes by 1.5% on average."}, "notes": ["A learned potential took the relaxation's first steps, and DFT finished it. No distortion of lower symmetry was looked for, except any that an order of spins or orbitals brings, so the crystal may be unstable against one.", "The hull is built from a list of measured and predicted phases of these elements, in the same method. Most of those were relaxed by a learned potential and then loosely by DFT, which in a few left the potential's cell as it was.", "In our tests the cohesive energies of 22 transition metals missed by 0.4 eV per atom on average, and a compound carries its elements' errors in proportion.", "The states at the Fermi level are averaged over about 0.1 eV.", "A label such as Rh1 counts that element's sites, in the structure's order.", "The formation energy is relative to fcc Ce, fcc Rh and tetragonal In.", "A real form can lie above another if it is made at high pressure or temperature. DFT can also misrank two forms, as r²SCAN puts rutile above anatase, and hcp Co above bcc.", "r²SCAN leaves the 4f electron of trivalent Ce at the Fermi level, which can make an insulator a metal. A partly filled 4f shell has several states in r²SCAN, and a calculation can end in one that is up to 0.1 eV per atom above the lowest.", "r²SCAN can give a metal moments that are too large, or that the real one lacks, and can choose the wrong order.", "The moment on Ce is the spin alone, without the orbital moment, which opposes the spin and is usually larger."], "caution": "Some of these results are doubtful; see the notes after them.", "values": {"formation_energy_eV_per_atom": -0.784, "energy_above_hull_meV_per_atom": 34, "cohesive_energy_eV_per_atom": 4.72, "band_gap_eV": 0.0, "states_at_fermi_level_per_eV_per_atom": 1.54, "unenhanced_sommerfeld_coefficient_mJ_per_K2_per_mol_of_atoms": 3.64, "density_g_per_cm3": 8.88, "volume_Å3_per_atom": 22.31, "magnetic_order": "ferromagnetic", "kind_of_order_is_decided_in_this_method": false, "net_moment_μB_per_formula_unit": 0.92, "dimensions_of_bonding": 3, "is_polar": false, "nearest_neighbours_Å": {"Rh–In": 2.75, "Ce–Rh": 3.05}, "neighbours": {"Ce": "5 Rh (4 at 3.05 and 1 at 3.14 Å), 6 In (2 at 3.27 and 4 at 3.40 Å) and 6 Ce (4 at 3.96 and 2 at 4.03 Å)", "Rh1": "6 In at 2.75 Å and 3 Ce at 3.14 Å", "Rh2": "3 In at 2.91 Å and 6 Ce at 3.05 Å", "In": "4 Rh (2 at 2.75 and 2 at 2.91 Å), 2 In at 3.26 Å and 6 Ce (2 at 3.27 and 4 at 3.40 Å)"}, "lowest_mixture_of_other_formulas": [{"formula": "Ce2Rh2In", "space_group": "P4/mbm", "share_of_atoms": 0.556, "formation_energy_eV_per_atom": -0.816, "structure_is_from": "the Materials Project"}, {"formula": "CeRhIn2", "space_group": "Cmcm", "share_of_atoms": 0.444, "formation_energy_eV_per_atom": -0.73, "structure_is_from": "the Materials Project"}], "energy_above_that_mixture_meV_per_atom": -6}, "structure": {"cell": {"a": 7.59, "c": 4.025}, "sites": [["Ce", "3f", 0.4135, 0, 0], ["Rh", "1a", 0, 0, 0], ["Rh", "2d", "1/3", "2/3", 0.5], ["In", "3g", 0.7523, 0, 0.5]], "relaxed_in": "r²SCAN", "before_relaxation": {"source": "a calculated one from the Materials Project", "space_group": "P-62m", "cell": {"a": 7.584, "c": 4.03}, "sites": [["Ce", "3f", 0.4122, 0, 0], ["Rh", "1a", 0, 0, 0], ["Rh", "2d", "1/3", "2/3", 0.5], ["In", "3g", 0.7511, 0, 0.5]]}}, "measured": ["Measurements find no magnetic order, at a low temperature, by magnetic susceptibility (quoted by Gordon et al., Office of Naval Research Technical Report No. 30, 1996)."], "notes_on_the_results": {"notes": ["The crystal lies 34 meV per atom above another structure of this formula, one built by analogy with a form of LuRhIn, in space group Pnma. That structure has a formation energy of −0.818 eV per atom and 22.4 Å³ per atom, and is listed with 12 atoms in its primitive cell. On its own mesh of k-points, that structure's gap is zero in r²SCAN.", "The relaxed crystal is itself among the listed phases, one from the Materials Project, and the Materials Project or the COD lists a sample in its space group.", "The magnetic order is undecided, since the lowest states are too close to rank with confidence."]}, "run_times": {"relaxation_and_ground_state": ["r²SCAN single point, 9 runs (9 atoms): from 41 s (225 k-points, light settings) to 7.0 min (588 k-points, spin-polarised) on 4 vCPUs (AMD EPYC), summing to 30 min.", "r²SCAN single point, 6 runs (18 atoms, spin-polarised, light settings): from 33 s (5×5×5 k-mesh) to 11 min (162 k-points) on 16 vCPUs (AMD EPYC), summing to 29 min.", "r²SCAN single point (18 atoms, 288 k-points, spin-polarised): 29 min on 32 vCPUs (AMD EPYC).", "r²SCAN relaxation, 3 runs (9 atoms, spin-polarised): from 1.9 min (250 k-points, 7 steps) to 3.0 min (576 k-points, 4 steps) on 16 vCPUs (AMD EPYC), summing to 7.1 min.", "r²SCAN relaxation (18 atoms, 288 k-points, spin-polarised, 6 steps): 62 min on 32 vCPUs (AMD EPYC).", "r²SCAN single point, with its SCF unconverged (18 atoms, 288 k-points, spin-polarised): 10 min on 16 vCPUs (AMD EPYC).", "r²SCAN relaxation, with its SCF unconverged (18 atoms, 288 k-points, spin-polarised): 14 min on 16 vCPUs (AMD EPYC).", "r²SCAN single point with band energies (9 atoms, 576 k-points, bands at 120 k-points, spin-polarised): 2.2 min on 16 vCPUs (AMD EPYC).", "Together these used 67 vCPU-hours."]}}